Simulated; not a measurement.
{"formula": "MnP2S6", "space_group": "C2", "property": "orbital make-up of the electronic states", "method": {"name": "r²SCAN+rVV10, with Löwdin's projections of the states", "program": "our DFT code", "known_error": "In our tests on 61 crystals, our DFT code and VASP agreed within 0.05 eV on a centre and 1 point on a share nine times in ten, but another choice of orbitals often changes a share by 10 to 60% of itself, and typically moves a centre by 0.1 eV, or by 0.3 for an early metal's d and 0.7 for a metal's p."}, "notes": ["Our DFT code projects the states on free atoms' orbitals, made orthogonal by Löwdin's method, and our own script averages over energy, so counts and shares are approximate.", "A shell's centre is the mean energy of the middle 80% of its filled states, over all its element's atoms, and its marks are the means around their 10% and 90% points. Its count includes its share of the bonds, so a formally empty shell has one too.", "Energies are from the valence-band top, and states are counted down to −12 eV, or −17 for P 3p and S 3p. A shell may have gaps between its marks, so its centre is a mean and needn't be a level. Weight in a distant band can pull a mark far out, and the centre too.", "The shares of the highest filled and the lowest empty state are means over any states that are degenerate with them. Those within 0.3 eV can differ, since a flatter band nearby can outweigh that state.", "The rest of the states lies in shells that aren't named, such as most elements' outer s, or in no orbital, as between the atoms. Most metals' empty p shells aren't projected on, so their neighbours' counts and shares take in part of that weight.", "The remaining notes are on the crystal's structure and ground state.", "Without a U, the gap in r²SCAN+rVV10 of a compound with moments on an open d shell can be several times too narrow.", "r²SCAN+rVV10 can choose the wrong magnetic order, or give one to a crystal that really has none."], "caution": "The crystal's structure or ground state is in some doubt; see the notes after the results.", "values": {"filled_shells": {"Mn 3d": {"electrons_per_atom": 5.3, "centre_eV": -3.2, "lower_mark_eV": -4.8, "upper_mark_eV": -1.4}, "P 3p": {"electrons_per_atom": 2.9, "centre_eV": null, "lower_mark_eV": null, "upper_mark_eV": -2.3}, "S 3p": {"electrons_per_atom": 4.5, "centre_eV": -2.66, "lower_mark_eV": -6.3, "upper_mark_eV": -0.6}}, "shares_within_0.3_eV_of_the_valence_band_top_percent": {"S 3p": 90, "P 3p": 3, "Mn 3d": 2, "the rest": 4}, "shares_within_0.3_eV_of_the_conduction_band_bottom_percent": {"S 3p": 61, "Mn 3d": 30, "P 3p": 4, "the rest": 5}, "shares_of_the_highest_filled_state_percent": {"S 3p": 94, "P 3p": 2, "Mn 3d": 1, "the rest": 3}, "shares_of_the_lowest_empty_state_percent": {"S 3p": 59, "Mn 3d": 31, "P 3p": 5, "the rest": 5}}, "structure": {"cell": {"a": 5.838, "b": 10.119, "c": 6.648, "beta": 106.48}, "sites": [["Mn", "2a", 0, 0, 0], ["P", "4c", 0.0549, 0.6671, 0.1684], ["S", "4c", 0.2249, 0.8428, 0.247], ["S", "4c", 0.231, 0.0057, 0.7564], ["S", "4c", 0.2418, 0.1523, 0.2439]], "relaxed_in": "r²SCAN+rVV10", "starting_structure": "a calculated one from the Alexandria database"}, "ground_state": {"method": "r²SCAN+rVV10", "program": "our DFT code", "energy_above_hull_meV_per_atom": 40, "magnetic_order": "antiferromagnetic", "kind_of_order_is_decided_in_this_method": false}, "notes_on_the_results": {"notes": ["Part of P 3p lies far down, among the s bands, which pull its lower mark down to −13.4 eV, and can pull its centre too, which comes out at −7.33 eV, so neither is given as a value.", "The remaining notes are on the crystal's structure and ground state.", "The magnetic order is undecided, since the lowest states are too close to rank with confidence.", "The gap depends on the order: in r²SCAN+rVV10 and on the same k-points, another state, with a net moment of 3.0 μB per formula unit, has a gap that is 0.14 eV narrower."]}, "run_times": {"this_property": ["Our DFT code, r²SCAN+rVV10 single point with density of states (18 atoms, 108 k-points, 605-point k-mesh for the density of states, spin-polarised): 2.6 min on 16 vCPUs (AMD EPYC)."]}}